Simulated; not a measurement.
{"formula": "KMgVCl6", "space_group": "C2/c", "property": "magnetic ground state among collinear orders", "method": {"name": "r²SCAN+U+rVV10 (U = 1 eV on V)", "program": "dft", "known_error": "On oxides and halides with a U in our tests, it told rightly whether a magnet has a net moment or is an antiferromagnet in 158 of 184, missed measured ordered moments by 0.3 μB on average, and gave an order to 10 of 11 that really have none. Its competing phases and elements may have used any of our builds. Put on one zero, their energies agreed within 0.13 meV per atom in nine of ten, but about one magnetic run in fifty ended in another state."}, "notes": ["The moments are spins alone, and a site's is that within a sphere whose radius is about 0.4 of its atom's shortest bond.", "The crystal's structure is within 0.1 Å of space group P-31c.", "In our tests on five chlorides and bromides, the gap in r²SCAN with a U was up to 1.5 eV too narrow.", "With a U, an order of the d orbitals can distort a crystal far more than it really does."], "caution": "Some of these results are doubtful; see the notes after them.", "structure": {"cell": {"a": 6.341, "b": 10.983, "c": 13.501, "beta": 90.38}, "sites": [["K", "4a", 0, 0, 0], ["Mg", "4e", 0, 0.3336, 0.25], ["V", "4e", 0, 0.6677, 0.25], ["Cl", "8f", 0.1254, 0.4945, 0.8542], ["Cl", "8f", 0.1766, 0.1881, 0.853], ["Cl", "8f", 0.1921, 0.1811, 0.3523]], "relaxed_in": "r²SCAN+U+rVV10 (U = 1 eV on V)", "starting_structure": "a calculated one from the Alexandria database"}, "values": {"magnetic_order": "ferromagnetic", "kind_of_order_is_decided_in_this_method": false, "net_moment_μB_per_formula_unit": 2.0, "magnetisation_T": 0.099, "site_moments_μB": {"V": 1.75}, "list_of_orders": [{"order": "spins opposed in 2/3 of the V–V pairs at 6.34 Å and all at 7.66 Å", "energy_meV_per_magnetic_atom": -0.1}, {"order": "spins opposed in 2/3 of the V–V pairs at 6.34 Å and none at 7.66 Å", "energy_meV_per_magnetic_atom": -0.1}, {"order": "spins opposed in 2/3 of the V–V pairs at 6.34 Å and half at 7.66 Å", "energy_meV_per_magnetic_atom": -0.1}, {"order": "spins opposed in none of the V–V pairs at 6.34 Å and all at 7.66 Å", "energy_meV_per_magnetic_atom": 0.0}, {"order": "parallel spins", "energy_meV_per_magnetic_atom": 0}]}, "ground_state": {"method": "r²SCAN+U+rVV10", "program": "dft", "energy_above_hull_meV_per_atom": 8}, "notes_on_the_results": {"notes": ["By their coarse meshes of k-points, the list's energies can be several meV off.", "The lowest orders that were compared lie within 1 meV per magnetic atom of each other, so in this method the crystal would order only below about 10 K, if at all, unless other pairs of spins couple more strongly.", "The crystal's relaxation began in space group P-31c with 18 atoms in the primitive cell, and didn't keep that symmetry.", "The magnetic order is undecided, since the lowest states are too close to rank with confidence. One of them has opposed spins and no net moment, and the values are for another.", "This is the lowest state found from ten collinear starts. The list's distances and energies, per V, are from rougher runs with fewer k-points, on the structure relaxed from parallel spins. The differences below zero are too small for those runs to tell, and the lowest had no final run. In the rougher runs, an opposed order at −0.1 meV per V has a gap in r²SCAN+U+rVV10 that is 0.09 eV wider than parallel spins'. The list leaves out further states, from 0.0 up.", "The electrons with a U may settle in several states, and this is the lowest that a search found in this cell. The orbitals with a U have less symmetry than the starting structure, and the atoms were free to follow. A run that starts from free atoms' orbitals, with high parallel spins, ends instead in a metal. That lies 43 meV per atom above the lowest state that a search of the orbitals finds, with both on a starting guess that a learned potential had relaxed and DFT hadn't."]}}